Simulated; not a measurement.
{"formula": "NaAg2Cd4", "space_group": "I4/mmm", "property": "plasma frequency and Fermi velocity", "method": {"name": "r²SCAN", "program": "The DFT code and BoltzTraP2 26.3.1", "known_error": "In our tests on 28 metals, its plasma frequencies missed the measured ones by 13% in the median and were mostly too high, most of all in the magnets Fe and FeSn, at 1.7 and 2.6 times the measured."}, "notes": ["BoltzTraP2 interpolated the bands from 138 irreducible k-points. The sums over the Fermi surface are at 300 K, without spin–orbit coupling. The plasma frequency is Drude's, unscreened. All electrons are taken to have one mean free path λ, which isn't calculated. Correlations that make electrons heavier are left out."], "values": {"plasma_frequency_eV": 6.16, "rms_fermi_velocity_1e5_m_per_s": 9.54, "resistivity_times_mean_free_path_1e-16_ohm_m2": 13.4, "lowest_plasma_frequency_eV": 5.39, "highest_plasma_frequency_eV": 6.51, "resistivity_times_mean_free_path_along_best_axis_1e-16_ohm_m2": 12.0, "resistivity_times_mean_free_path_along_worst_axis_1e-16_ohm_m2": 17.2}, "structure": {"cell": {"a": 7.261, "c": 5.631}, "sites": [["Na", "2a", 0, 0, 0], ["Ag", "4d", 0, 0.5, 0.25], ["Cd", "8h", 0.3007, 0.3007, 0]], "relaxed_in": "r²SCAN", "starting_structure": "a calculated one from the Alexandria database"}, "ground_state": {"method": "r²SCAN", "program": "dft", "energy_above_hull_meV_per_atom": 24, "magnetic_order": "none"}, "notes_on_the_results": {"notes": ["The plasma frequency is 6.51 eV in the ab plane and 5.39 along c, with a root mean square of 6.16. On their own k-mesh, these sums have 0.34 states per eV and atom at the Fermi level.", "The resistivity times λ is 12.0 × 10⁻¹⁶ Ω m² in the ab plane and 17.2 along c, with a harmonic mean of 13.4."]}, "run_times": {"this_property": ["r²SCAN single point with band energies, 2 runs (7 atoms, 7×7×7 k-mesh): 12 s (bands at 59 k-points) and 17 s (bands at 138 k-points) on 4 vCPUs (Intel Xeon).", "r²SCAN single point with band energies (7 atoms, 7×7×7 k-mesh, bands at 320 k-points): 13 s on 16 vCPUs (Intel Xeon).", "BoltzTraP2, band interpolation and Boltzmann transport, 2 runs (7 atoms, 5 bands): 11 s (59 irreducible k-points) and 11 s (138 irreducible k-points) on 4 vCPUs (AMD EPYC).", "Together these used 6.9 vCPU-minutes."]}}